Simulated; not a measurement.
{"formula": "C34H20F4O2", "space_group": "P-1", "property": "Bader charges", "method": {"name": "r²SCAN+rVV10, with Bader's analysis of the density", "program": "our DFT code", "known_error": "In our tests on over 100 crystals, our DFT code's and VASP's mean charges of an element differed by 0.01 e in the median, and by about 0.3 e at most, in perchlorates, where our DFT code's match a calculation with all the electrons."}, "notes": ["Sites are numbered by element in the order of the structure's list, and are given only where an element's atoms differ by 0.05 e or more.", "A Bader charge is not an oxidation state: in a salt it's usually smaller, and in an alloy it also counts how the atoms share the space.", "Our own script averages the atoms' charges, and gives any maximum of the density on a bond between two like atoms of a non-metal or metalloid to those atoms."], "caution": "The crystal's structure or ground state is in some doubt; see the notes after the results.", "values": {"mean_charges_e": {"C": 0.11, "H": 0.07, "O": -1.18, "F": -0.69}, "charges_of_unlike_sites_e": {"C1": 0.01, "C2": 0.01, "C3": -0.02, "C4": 0.02, "C5": 0.45, "C6": -0.02, "C7": 0.44, "C8": 0.47, "C9": -0.02, "C10": 0.01, "C11": -0.01, "C12": 0.03, "C13": 0.0, "C14": 0.02, "C15": 0.45, "C16": 0.02, "C17": 0.01, "H1": 0.05, "H2": 0.09, "H3": 0.07, "H4": 0.07, "H5": 0.07, "H6": 0.08, "H7": 0.05, "H8": 0.05, "H9": 0.07, "H10": 0.1}, "mean_basin_volumes_Å3": {"C": 10.2, "H": 6.3, "O": 12.1, "F": 16.1}}, "structure": {"cell": {"a": 6.023, "b": 9.164, "c": 11.481, "alpha": 65.84, "beta": 87.04, "gamma": 88.38}, "sites": [["C", "2i", 0.0204, 0.2217, 0.4009], ["C", "2i", 0.0277, 0.1363, 0.2262], ["C", "2i", 0.0413, 0.6028, 0.1497], ["C", "2i", 0.0735, 0.6801, 0.2306], ["C", "2i", 0.0808, 0.3432, 0.6614], ["C", "2i", 0.129, 0.2084, 0.2944], ["C", "2i", 0.128, 0.2941, 0.4747], ["C", "2i", 0.1854, 0.9222, 0.7349], ["C", "2i", 0.1968, 0.8365, 0.5649], ["C", "2i", 0.1973, 0.6126, 0.054], ["C", "2i", 0.2661, 0.7719, 0.21], ["C", "2i", 0.2703, 0.429, 0.6307], ["C", "2i", 0.3008, 0.9083, 0.6329], ["C", "2i", 0.3182, 0.3794, 0.441], ["C", "2i", 0.3863, 0.7023, 0.0385], ["C", "2i", 0.4038, 0.4537, 0.5174], ["C", "2i", 0.4232, 0.7838, 0.1136], ["H", "2i", 0.1042, 0.4703, 0.8362], ["H", "2i", 0.1118, 0.1247, 0.1448], ["H", "2i", 0.1768, 0.5498, 0.9935], ["H", "2i", 0.2849, 0.8244, 0.4847], ["H", "2i", 0.2958, 0.2535, 0.2642], ["H", "2i", 0.2959, 0.832, 0.2714], ["H", "2i", 0.3174, 0.4823, 0.6938], ["H", "2i", 0.3995, 0.3958, 0.3504], ["H", "2i", 0.4681, 0.9542, 0.6071], ["H", "2i", 0.4268, 0.1473, 0.9016], ["O", "2i", 0.0091, 0.2714, 0.586], ["F", "2i", 0.2836, 0.9966, 0.7985], ["F", "2i", 0.4596, 0.2906, 0.0537]], "relaxed_in": "r²SCAN+rVV10", "starting_structure": "a measured one from the Crystallography Open Database"}, "ground_state": {"method": "r²SCAN+rVV10", "program": "our DFT code", "energy_above_hull_meV_per_atom": 255, "magnetic_order": "none"}, "notes_on_the_results": {"notes": ["The basins leave out 3% of the cell, where the density is under 0.001 electrons per bohr³.", "The remaining notes are on the crystal's structure and ground state.", "In our tests on crystals of molecules, so narrow a gap in r²SCAN+rVV10 was typically 25 to 40% narrower than HSE06's, which may itself be too narrow."]}, "run_times": {"this_property": ["Our DFT code, r²SCAN+rVV10 single point with Bader charges (60 atoms, 72 k-points): 61 s on 16 vCPUs (Intel Xeon)."]}}